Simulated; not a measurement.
{"formula": "Ni", "space_group": "Fm-3m", "property": "Bader charges", "method": {"name": "r²SCAN, with Bader's analysis of the density", "program": "our DFT code", "known_error": "In our tests on over 100 crystals, our DFT code's and VASP's mean charges of an element differed by 0.01 e in the median, and by about 0.3 e at most, in perchlorates, where our DFT code's match a calculation with all the electrons."}, "notes": ["A Bader charge is not an oxidation state: in a salt it's usually smaller, and in an alloy it also counts how the atoms share the space.", "Our own script averages the atoms' charges, and gives any maximum of the density on a bond between two like atoms of a non-metal or metalloid to those atoms.", "Electrons between the atoms, as in an electride, count as an atom's unless the density has a maximum there.", "The remaining notes are on the crystal's structure and ground state.", "r²SCAN can give a metal moments that are too large, or that the real one lacks, and can choose the wrong order."], "caution": "The crystal's structure or ground state is in some doubt; see the notes after the results.", "structure": {"cell": {"a": 3.478}, "sites": [["Ni", "4a", 0, 0, 0]], "relaxed_in": "r²SCAN", "starting_structure": "a calculated one from the Open Quantum Materials Database"}, "values": {"mean_charges_e": {"Ni": 0.0}, "mean_basin_volumes_Å3": {"Ni": 10.5}}, "ground_state": {"method": "r²SCAN", "program": "our DFT code", "energy_above_hull_meV_per_atom": 0, "magnetic_order": "ferromagnetic"}, "notes_on_the_results": {"notes": ["The remaining notes are on the crystal's structure and ground state.", "The crystal's relaxation began in space group Im-3m with 1 atom in the primitive cell, and didn't keep that symmetry.", "Only estimates put some other structures of this formula higher, so one may still be lower. They rest partly on a stored DFT result in our DFT code's r²SCAN, and partly on a structure that a learned potential relaxed, and DFT didn't."]}, "run_times": {"this_property": ["Our DFT code, r²SCAN single point with Bader charges (4 atoms, 5,054 k-points, spin-polarised): 45 s on 4 vCPUs (AMD EPYC)."]}}